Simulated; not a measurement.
{"material": "amorphous SiO₂/largely crystalline HfO₂ with an oxide layer of 50% Ca and 50% Mg", "family": "dipole layers between amorphous silica and largely crystalline hafnia", "design": {"dopant": "Mg", "codopant": "Ca", "share": 50}, "added_cations_1e14_per_cm2": {"Ca": 3.63, "Mg": 3.63}, "method": "Learned potentials made this structure. NEP89 quenched the two films, and PET-MAD relaxed them, and then, with every mass set to 25 u, melted the middle of the stack at 5000 K, held it at 3200 K for 4.5 ps, cooled it to 1400 K in 9 ps and then to 100 K, and relaxed it. r²SCAN at 500 eV (PAW, Γ point, dipole correction) then relaxed it for up to 12 steps, towards 0.12 eV/Å. Atoms tagged 0 stayed where the potentials put them, and those tagged 2 moved as one body. The undoped stacks' and crystalline oxides' values were calculated beforehand in the DFT code, with the same PAW files. A threshold shift is the vacuum step of a blank, which is the same stack with a layer of HfO₂, less this stack's.", "check_against_measurements": "This method missed its check: for six elements, differences between mean shifts were 0.32 V off, where 0.25 was allowed and predicting no change gives 0.44. That supports a large change's direction, and not its size. The other quantities are unchecked. No measured shift was compared for Ca.", "limits": "There is no silicon channel, gate metal or fixed charge, and the layer was put at the interface by hand. The potentials have no explicit long-range electrostatics. PET-MAD's energies favour large dipoles more than r²SCAN's do, so it probably exaggerates differences between layers. The slab's free faces can set its gap. The melt's height is fixed by an assumed volume for each oxide, which the added thickness mostly repeats.", "note": "This is one small glass. Its step scatters from glass to glass by 0.6 to 1.2 V, depending on the layer, so only the mean of many is a prediction. A state's shares are as the DFT code divides it among the atoms, and another division would give other shares.", "zero_of_the_shifts": "The blank only adds HfO₂ to HfO₂, which should shift nothing, yet its vacuum step lies 0.26 ± 0.05 V from that of the stack with no layer, for an unknown cause. So the zero of these shifts is unsure by about that much, and those from the blank were mostly more negative than the measured ones.", "threshold_shift_of_all_cells_V": {"mean": -0.598, "standard_error": 0.076, "cells": 128, "mean_from_the_stack_with_no_layer": -0.333}, "r2SCAN": {"vacuum_step_hafnia_less_silica_eV": -0.551, "slab_gap_eV": 3.873, "highest_filled_state_shares": {"Si": 0.0, "O": 0.94, "Hf": 0.04, "Mg": 0.0, "Ca": 0.02}, "lowest_empty_state_shares": {"Si": 0.0, "O": 0.39, "Hf": 0.61, "Mg": 0.0, "Ca": 0.0}, "threshold_shift_V": -0.69, "largest_force_left_eV_per_angstrom": 0.063, "dopants": {"Ca": {"effective_coordination_number": 4.67, "oxygen_bond_angstrom": 2.34, "share_of_its_oxygens_on_Si": 0.59, "share_of_its_oxygens_on_Hf": 0.65}, "Mg": {"effective_coordination_number": 4.17, "oxygen_bond_angstrom": 1.981, "share_of_its_oxygens_on_Si": 0.41, "share_of_its_oxygens_on_Hf": 0.76}}, "Si_O_Si_bridges": 42, "oxygens_on_one_Si": 12, "O_O_bonds": 0}, "structure_from_the_learned_potentials": {"cell_angstrom": [10.5, 10.5, 28.0], "elements": "Si Si O O O O Si Si O Si Si Si O O Si O O O O O Si Si Si O Si Si O O Si Si O Si O O O O O Si Si O O O O O O O O O O O Si O Si O O O Si O O O Si O O O O O O O O Si Si O O O O O Hf Hf Hf O O O Hf O O O O O Hf O Hf O Hf O O O O Hf O O Hf O Hf Hf Hf O O Hf Hf O Hf O O O O O Hf O O O O O Hf Hf Hf O Hf O Hf O O O O O O Hf O O O O O Hf O Hf Mg Ca O O Mg Mg O Ca O Mg O O O Ca Ca O", "tags": "1110111010001000001010101001111100010000111001100100101001011110011001011121111112121222212121211222122211121122221211122121211222111122222211211111111111111111", "positions_angstrom": [[2.364, 9.62, 12.453], [8.203, 1.006, 9.069], [1.847, 5.701, 9.391], [2.651, 1.291, 7.059], [2.243, 8.214, 13.214], [9.212, 6.646, 11.666], [6.844, 8.219, 14.339], [8.625, 1.405, 5.949], [6.518, 6.443, 11.426], [2.862, 2.906, 6.989], [1.826, 6.92, 8.342], [10.411, 3.842, 5.899], [4.316, 5.546, 10.047], [6.499, 3.457, 7.222], [7.624, 4.631, 7.266], [4.256, 3.054, 6.068], [7.015, 5.874, 6.443], [8.949, 10.359, 5.527], [5.255, 8.591, 14.129], [7.37, 8.236, 5.401], [0.399, 0.718, 10.82], [3.783, 0.12, 7.096], [3.026, 4.636, 9.672], [3.461, 9.398, 6.065], [7.77, 7.44, 11.497], [7.291, 8.768, 8.607], [8.755, 1.414, 7.592], [8.684, 4.11, 11.15], [6.134, 2.202, 14.705], [7.485, 3.885, 10.101], [9.009, 4.996, 13.663], [5.265, 5.424, 11.38], [2.096, 7.242, 5.196], [6.136, 8.044, 7.717], [7.091, 1.838, 5.463], [0.596, 2.186, 11.466], [9.135, 4.276, 6.812], [0.604, 6.722, 5.683], [6.324, 7.329, 6.253], [3.176, 3.6, 8.448], [3.307, 0.192, 13.24], [0.816, 10.151, 12.025], [7.48, 2.322, 9.675], [7.843, 4.937, 8.83], [9.776, 2.42, 5.317], [7.697, 8.201, 10.073], [1.623, 8.352, 9.082], [1.421, 3.504, 6.482], [3.222, 7.095, 7.519], [6.038, 0.99, 13.609], [3.409, 7.758, 6.041], [8.639, 8.682, 7.648], [9.495, 5.083, 12.128], [4.869, 7.239, 5.532], [3.14, 9.412, 11.01], [10.0, 7.893, 5.418], [8.78, 8.806, 5.999], [1.494, 0.418, 9.643], [7.026, 10.352, 8.855], [6.064, 4.005, 10.956], [1.539, 3.392, 12.06], [7.649, 8.315, 12.867], [2.699, 3.635, 10.899], [5.224, 0.85, 6.872], [3.758, 9.966, 8.557], [7.362, 2.099, 15.717], [2.479, 3.101, 13.304], [0.204, 5.249, 5.063], [0.657, 6.54, 7.3], [2.508, 9.64, 9.544], [5.748, 2.313, 6.35], [9.412, 0.578, 10.119], [3.576, 6.098, 18.532], [6.046, 4.388, 17.26], [7.827, 2.457, 22.932], [8.527, 7.89, 17.641], [10.133, 4.281, 15.366], [7.259, 6.109, 17.532], [4.663, 7.726, 18.86], [3.513, 6.32, 15.534], [3.075, 9.67, 15.908], [2.578, 5.961, 22.926], [10.157, 7.498, 18.804], [10.269, 2.459, 22.875], [5.512, 0.121, 16.943], [7.829, 5.955, 22.927], [2.571, 9.46, 22.93], [10.223, 7.712, 20.918], [8.974, 7.708, 22.505], [0.667, 4.189, 17.184], [6.387, 9.456, 21.405], [0.859, 2.545, 19.346], [8.975, 0.706, 22.507], [0.857, 5.905, 19.323], [7.5, 4.203, 21.115], [8.435, 4.792, 16.35], [8.625, 0.234, 17.608], [3.721, 0.708, 22.505], [4.973, 0.706, 20.92], [7.502, 0.704, 21.119], [4.631, 4.109, 18.628], [4.974, 7.706, 20.918], [3.721, 7.709, 22.502], [3.724, 4.208, 22.506], [10.068, 0.948, 18.8], [0.188, 9.393, 15.438], [1.094, 7.55, 17.353], [1.138, 5.961, 21.399], [7.167, 9.419, 17.352], [6.112, 6.013, 19.29], [6.387, 5.955, 21.404], [7.501, 7.708, 21.117], [4.973, 4.207, 20.922], [10.225, 0.708, 20.919], [0.4, 9.461, 19.06], [10.27, 5.96, 22.872], [2.213, 5.838, 16.87], [7.459, 9.387, 15.294], [3.596, 2.221, 18.704], [2.251, 7.712, 21.11], [2.252, 0.711, 21.113], [6.243, 9.507, 19.276], [6.386, 2.454, 21.405], [4.564, 10.425, 14.95], [1.135, 9.461, 21.4], [10.311, 2.498, 14.815], [4.74, 0.62, 18.795], [10.265, 9.461, 22.874], [1.138, 2.46, 21.402], [2.576, 2.46, 22.93], [8.897, 2.653, 18.578], [5.91, 7.701, 17.3], [6.011, 3.655, 13.991], [6.069, 2.401, 19.168], [5.012, 9.456, 22.872], [8.974, 4.205, 22.502], [5.018, 2.456, 22.878], [5.02, 5.96, 22.878], [7.823, 9.457, 22.937], [2.252, 4.21, 21.115], [3.56, 9.428, 18.73], [10.072, 4.228, 18.876], [10.224, 4.206, 20.916], [1.429, 9.537, 16.905], [1.994, 2.613, 17.645], [0.245, 7.637, 14.107], [0.957, 5.763, 15.126], [8.806, 5.791, 18.875], [7.254, 2.753, 17.552], [7.302, 4.93, 14.634], [3.236, 4.052, 17.05], [9.234, 0.668, 15.288], [0.574, 4.716, 12.116], [3.827, 7.193, 13.849], [0.916, 0.964, 17.298], [4.584, 1.985, 15.296], [7.033, 6.771, 15.018], [4.38, 2.099, 12.367], [3.864, 4.192, 14.777], [4.428, 5.596, 12.728]]}, "structure_after_r2SCAN": {"cell_angstrom": [10.5, 10.5, 28.0], "elements": "Si Si O O O O Si Si O Si Si Si O O Si O O O O O Si Si Si O Si Si O O Si Si O Si O O O O O Si Si O O O O O O O O O O O Si O Si O O O Si O O O Si O O O O O O O O Si Si O O O O O Hf Hf Hf O O O Hf O O O O O Hf O Hf O Hf O O O O Hf O O Hf O Hf Hf Hf O O Hf Hf O Hf O O O O O Hf O O O O O Hf Hf Hf O Hf O Hf O O O O O O Hf O O O O O Hf O Hf Mg Ca O O Mg Mg O Ca O Mg O O O Ca Ca O", "tags": "1110111010001000001010101001111100010000111001100100101001011110011001011121111112121222212121211222122211121122221211122121211222111122222211211111111111111111", "positions_angstrom": [[2.22, 9.52, 12.373], [8.184, 1.003, 9.054], [1.836, 5.71, 9.395], [2.651, 1.291, 7.059], [2.06, 8.094, 13.079], [9.197, 6.613, 11.567], [6.61, 8.102, 14.2], [8.625, 1.405, 5.949], [6.518, 6.365, 11.366], [2.862, 2.906, 6.989], [1.826, 6.92, 8.342], [10.411, 3.842, 5.899], [4.304, 5.538, 10.007], [6.499, 3.457, 7.222], [7.624, 4.631, 7.266], [4.256, 3.054, 6.068], [7.015, 5.874, 6.443], [8.949, 10.359, 5.527], [5.039, 8.465, 13.897], [7.37, 8.236, 5.401], [0.368, 0.707, 10.762], [3.783, 0.12, 7.096], [3.005, 4.633, 9.672], [3.461, 9.398, 6.065], [7.741, 7.387, 11.448], [7.291, 8.768, 8.607], [8.755, 1.414, 7.592], [8.706, 4.024, 11.046], [6.02, 2.003, 14.467], [7.459, 3.852, 10.055], [8.804, 4.964, 13.497], [5.249, 5.367, 11.333], [2.096, 7.242, 5.196], [6.136, 8.044, 7.717], [7.091, 1.838, 5.463], [0.586, 2.171, 11.395], [9.135, 4.276, 6.812], [0.604, 6.722, 5.683], [6.324, 7.329, 6.253], [3.176, 3.6, 8.448], [3.11, 0.12, 13.155], [0.704, 10.084, 11.918], [7.428, 2.305, 9.612], [7.843, 4.937, 8.83], [9.776, 2.42, 5.317], [7.676, 8.19, 10.058], [1.576, 8.374, 9.005], [1.421, 3.504, 6.482], [3.222, 7.095, 7.519], [5.89, 0.79, 13.389], [3.409, 7.758, 6.041], [8.639, 8.682, 7.648], [9.442, 5.042, 12.027], [4.869, 7.239, 5.532], [3.061, 9.329, 10.964], [10.0, 7.893, 5.418], [8.78, 8.806, 5.999], [1.485, 0.429, 9.598], [7.026, 10.352, 8.855], [6.04, 3.969, 10.882], [1.485, 3.375, 12.042], [7.582, 8.217, 12.835], [2.658, 3.645, 10.893], [5.224, 0.85, 6.872], [3.758, 9.966, 8.557], [7.185, 1.882, 15.543], [2.405, 3.058, 13.285], [0.204, 5.249, 5.063], [0.657, 6.54, 7.3], [2.474, 9.635, 9.504], [5.748, 2.313, 6.35], [9.386, 0.578, 10.081], [3.175, 5.904, 18.359], [5.638, 4.193, 17.02], [7.358, 2.267, 22.729], [8.15, 7.703, 17.46], [9.803, 4.123, 15.203], [6.884, 5.925, 17.314], [4.26, 7.535, 18.646], [3.187, 6.18, 15.395], [2.829, 9.537, 15.687], [2.108, 5.772, 22.722], [9.793, 7.329, 18.596], [9.8, 2.27, 22.672], [5.198, 0.009, 16.808], [7.36, 5.766, 22.724], [2.101, 9.271, 22.726], [9.754, 7.523, 20.715], [8.504, 7.519, 22.301], [0.298, 4.006, 17.006], [5.918, 9.267, 21.201], [0.452, 2.369, 19.142], [8.505, 0.516, 22.304], [0.431, 5.71, 19.121], [7.031, 4.014, 20.912], [8.065, 4.629, 16.125], [8.267, 0.012, 17.486], [3.252, 0.518, 22.302], [4.504, 0.517, 20.717], [7.033, 0.515, 20.915], [4.245, 3.939, 18.434], [4.504, 7.516, 20.715], [3.252, 7.52, 22.298], [3.254, 4.019, 22.303], [9.708, 0.75, 18.616], [-0.027, 9.206, 15.301], [0.8, 7.4, 17.216], [0.668, 5.772, 21.195], [6.801, 9.236, 17.225], [5.686, 5.806, 19.067], [5.918, 5.766, 21.2], [7.032, 7.518, 20.913], [4.504, 4.017, 20.718], [9.755, 0.518, 20.716], [0.05, 9.279, 18.918], [9.801, 5.771, 22.669], [1.839, 5.656, 16.676], [7.12, 9.277, 15.191], [3.177, 2.031, 18.494], [1.782, 7.522, 20.907], [1.783, 0.521, 20.91], [5.781, 9.3, 19.092], [5.917, 2.264, 21.202], [4.382, 10.277, 14.812], [0.665, 9.272, 21.196], [10.044, 2.382, 14.554], [4.313, 0.445, 18.608], [9.796, 9.272, 22.671], [0.669, 2.27, 21.198], [2.107, 2.271, 22.727], [8.507, 2.451, 18.35], [5.527, 7.527, 17.106], [5.905, 3.454, 13.75], [5.646, 2.224, 18.97], [4.543, 9.267, 22.669], [8.505, 4.015, 22.299], [4.549, 2.267, 22.675], [4.55, 5.771, 22.675], [7.353, 9.267, 22.734], [1.783, 4.02, 20.912], [3.12, 9.241, 18.431], [9.646, 4.037, 18.674], [9.755, 4.016, 20.713], [1.229, 9.365, 16.773], [1.588, 2.443, 17.437], [0.033, 7.52, 13.916], [0.594, 5.641, 14.992], [8.396, 5.601, 18.661], [6.843, 2.522, 17.355], [7.063, 4.852, 14.356], [2.868, 3.869, 16.856], [9.073, 0.509, 15.197], [0.52, 4.699, 12.09], [3.623, 7.055, 13.737], [0.545, 0.763, 17.092], [4.463, 1.836, 15.066], [6.731, 6.644, 14.87], [4.22, 1.97, 12.29], [3.832, 4.067, 14.777], [4.418, 5.521, 12.68]]}, "run_times": ["melt and quench of 2 cells with the learned potential PET-MAD, 64 runs (160 atoms): 2,110 to 10,808 s each on 4 vCPUs (AMD EPYC, Intel Xeon).", "r²SCAN relaxation, 128 runs (160 atoms): 82 to 822 s each on 16 vCPUs (AMD EPYC, Intel Xeon).", "HSE06 single point, 4 runs (160 atoms): 378 to 899 s each on 16 vCPUs (AMD EPYC, Intel Xeon)."]}